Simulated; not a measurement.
{"formula": "MgZrPtAu", "space_group": "F-43m", "property": "orbital make-up of the electronic states", "method": {"name": "r²SCAN, with Löwdin's projections of the states", "program": "our DFT code", "known_error": "In our tests on 61 crystals, our DFT code and VASP agreed within 0.05 eV on a centre and 1 point on a share nine times in ten, but another choice of orbitals often changes a share by 10 to 60% of itself, and typically moves a centre by 0.1 eV, or by 0.3 for an early metal's d and 0.7 for a metal's p."}, "notes": ["Our DFT code projects the states on free atoms' orbitals, made orthogonal by Löwdin's method, and our own script averages over energy, so counts and shares are approximate.", "A shell's centre is the mean energy of the middle 80% of its filled states, over all its element's atoms, and its marks are the means around their 10% and 90% points. Its count includes its share of the bonds, so a formally empty shell has one too.", "Energies are from the Fermi level, and states are counted down to −12 eV, or −17 for Zr 4d. A shell may have gaps between its marks, so its centre is a mean and needn't be a level. Weight in a distant band can pull a mark far out, and the centre too.", "Densities of states are of both spins, and are converged to about 5%, except beside narrow peaks and in dips. Those at the Fermi level are averaged over about 0.1 eV, so beside a steep edge they take in its tail.", "The rest of the states lies in shells that aren't named, such as most elements' outer s, or in no orbital, as between the atoms. Most metals' empty p shells aren't projected on, so their neighbours' counts and shares take in part of that weight.", "These states are calculated without spin–orbit coupling, which would split Au 5d and Pt 5d."], "structure": {"cell": {"a": 6.605}, "sites": [["Mg", "4a", 0, 0, 0], ["Zr", "4b", 0.5, 0.5, 0.5], ["Pt", "4c", 0.25, 0.25, 0.25], ["Au", "4d", 0.75, 0.75, 0.75]], "relaxed_in": "r²SCAN", "starting_structure": "a calculated one from the Alexandria database"}, "values": {"filled_shells": {"Zr 4d": {"electrons_per_atom": 3.2, "centre_eV": -2.9, "lower_mark_eV": -5.9, "upper_mark_eV": -0.3}, "Pt 5d": {"electrons_per_atom": 9.1, "centre_eV": -3.5, "lower_mark_eV": -5.1, "upper_mark_eV": -2.2}, "Au 5d": {"electrons_per_atom": 9.6, "centre_eV": -5.38, "lower_mark_eV": -6.1, "upper_mark_eV": -3.6}}, "states_at_the_fermi_level_per_eV_per_atom": 0.52, "mean_states_per_eV_per_atom_in_ranges_from_the_fermi_level": {"−1.5 to 0 eV": 0.48, "−0.3 to 0 eV": 0.5, "0 to 0.3 eV": 0.58, "0 to 1.5 eV": 0.45}, "shares_at_the_fermi_level_percent": {"Zr 4d": 52, "Pt 5d": 13, "Au 5d": 6, "the rest": 28}, "states_at_the_fermi_level_per_eV_per_atom_of_its_element": {"Zr 4d": 1.09, "Pt 5d": 0.27, "Au 5d": 0.13}}, "ground_state": {"method": "r²SCAN", "program": "our DFT code", "energy_above_hull_meV_per_atom": 84, "magnetic_order": "none"}, "notes_on_the_results": {"notes": ["Within 1.5 eV of the Fermi level the density of states, per eV and atom and averaged over about 0.1 eV, is highest (0.63) at +0.30 eV. It stays above half of that from −1.48 to +0.62 eV. Within 1.5 eV of the Fermi level it is lowest (0.25) at +0.85 eV."]}, "run_times": {"this_property": ["Our DFT code, r²SCAN single point with density of states (4 atoms, 9×9×9 k-mesh, 17×17×17 k-mesh for the density of states): 21 s on 4 vCPUs (Intel Xeon)."]}}